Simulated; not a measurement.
{"step": "CF3C(O)CC(CF3)O* → CC(CF3)O* + CF3CO*", "face": "Rh(111)", "about": "Part of a network of reactions for the thermal atomic layer deposition of Rh on itself. The slab was cut from the crystal at rev-vdW-DF2's lattice (a = 3.811 Å), and is 6.6 Å thick, with its lowest 50% of atoms held. In rev-vdW-DF2's tests of this slab with Cl, CO and an adatom, a finer k-mesh than the energies' moved an energy of adsorption by up to 0.01 eV (0.6%), a wider cell (where the site was the same) by 0.04 eV (2.1%), and more held layers by 0.06 eV (3.0%), where the percentages are of those energies' mean size. The clean slab has no moment in rev-vdW-DF2, but r²SCAN+rVV10 has a magnetic state that is 3 meV an atom lower, which isn't used.", "method": "Plane-wave PAW DFT in our DFT code. rev-vdW-DF2 made the structures and vibrations, from starts that learned potentials proposed, and r²SCAN+rVV10, optB88-vdW and RPBE are single points on those structures. optB88-vdW is close kin to rev-vdW-DF2, so their agreement shows little, and RPBE has no dispersion, so it binds large fragments too weakly. A star marks what is adsorbed. Each fragment is alone in its cell on a clean face, where a film that grows is crowded and rough. Energies are electronic, with no zero-point energy unless they say so. The slab is Rh100, with its lowest 50 atoms held, in a cell of 1.57 nm² by 25 Å, with a dipole correction. Its k-mesh is 2×2 shifted for structures and 3×3 for energies, which are extrapolated from a Gaussian smearing of 0.2 eV. Each energy had a search for lower electronic states. rev-vdW-DF2's also tested for a magnet, and the other methods have spin only where it found one. Wavenumbers are with the slab held still, so by the reduced mass the stretch of a bond to one of its atoms is too low, by up to about half where that atom is much the lighter. Reactants and products are each at their lowest found, and apart, from runs that aren't among those timed here. Atoms count as bonded within 1.22 times the sum of their covalent radii plus 0.1 Å, and hollows of different stacking aren't told apart.", "search": "The learned potential PET-MAD began 18 scans and 40 guesses with the bonds half made, and refined the lowest, which it also tried at 24 other places. Another learned potential climbed from 32 copies of the lowest tops. DFT tried 1 of the lowest paths, and a lower one may exist. Moves between sites and conformers are taken to be faster than the step. One calculator jumped between all these structures, which is the likely cause of any warning on its trajectory's energy.", "known_errors": ["Against 15 barriers of small molecules on Ru, Rh, Ir and NiAl, derived from measurements (three are those of functionals that match molecular beams, one of them RPBE), the mean absolute error was 0.41 eV (46% of the mean size) in rev-vdW-DF2, 0.50 (55%) in r²SCAN+rVV10, 0.35 (39%) in optB88-vdW and 0.16 (18%) in RPBE. On average rev-vdW-DF2 put the 7 from the gas 0.56 eV (77%) too low, the 5 splittings on the surface 0.29 eV (31%) too low and the 3 recombinations 0.28 eV (22%) too high. In rev-vdW-DF2, 29 differences between them of over 0.2 eV (0.87 on average) were 58% off, and 86% had the right sign. So rev-vdW-DF2 missed our pass mark (0.2 eV and 25%, with differences under 50% off and 85% right in sign). RPBE met it. Trends between faces are barely tested. No measured case had a halogen, a precursor or a large ligand, or was on Mo or a silicide.", "A random 162 steps were searched again on PET-MAD alone, about three times as hard and from another seed. In rev-vdW-DF2 its top was over 0.1 eV lower (about 14% of a typical barrier) in 24, and that much higher in 11. Only 10 of the lower ones were converged saddles that lead to the products, and those were at most 0.5 eV lower.", "As a test of the program alone, VASP made r²SCAN+rVV10 single points on the same structures for 1099 steps of smaller fragments without spin. Its barriers differed from our DFT code's by a mean 0.004 eV (0.6% of their mean size), and by at most 0.03."], "outcome": "The top is a saddle that was converged on DFT's forces, with a negative curvature along its mode. DFT relaxations from its two sides gave the structures before and after it. Those could stop at 0.05 eV/Å, so either may be a shelf and no true minimum.", "top_above_the_reactants_eV": {"rev-vdW-DF2": 0.64, "r²SCAN+rVV10": 0.61, "optB88-vdW": 0.74, "RPBE": 0.85, "range": "0.24 eV, 34% of their mean size (0.13 eV without RPBE)"}, "reaction_energy_eV": {"rev-vdW-DF2": -0.26, "r²SCAN+rVV10": -0.39, "optB88-vdW": -0.15, "RPBE": -0.13, "range": "0.26 eV, 112% of their mean size (0.24 eV without RPBE)", "signs": "agree"}, "rates": {"about": "By transition-state theory, at kT/h over the highest in free energy of the top and the two sides, with no tunnelling, diffusion or count of equivalent paths. Where two fragments meet, a constant is per site, and is to be multiplied by both coverages. The adsorbate's atoms vibrate harmonically on a rigid slab, with imaginary modes and those under 50 cm⁻¹ raised to that, which understates the entropy of what is loosely bound.", "°C": [200, 300, 400], "forward": {"rev-vdW-DF2_zero_point_change_to_the_top_eV": -0.09, "rev-vdW-DF2_prefactor_over_the_top_at_300_°C_per_s": "2.2e+12", "log10_rate_constant_per_s": {"rev-vdW-DF2": [6.4, 7.5, 8.3], "r²SCAN+rVV10": [6.8, 7.8, 8.5], "optB88-vdW": [5.4, 6.7, 7.6], "RPBE": [4.2, 5.6, 6.7], "range": [2.6, 2.2, 1.8], "range_without_RPBE": [1.4, 1.1, 0.9]}}, "backward": {"rev-vdW-DF2_zero_point_change_to_the_top_eV": -0.01, "rev-vdW-DF2_prefactor_over_the_top_at_300_°C_per_s": "2.0e+12", "log10_rate_constant_per_s": {"rev-vdW-DF2": [2.7, 4.4, 5.6], "r²SCAN+rVV10": [1.7, 3.6, 4.9], "optB88-vdW": [2.9, 4.5, 5.7], "RPBE": [1.9, 3.7, 5.0], "range": [1.2, 0.9, 0.8], "range_without_RPBE": [1.2, 0.9, 0.8]}}}, "in_rev-vdW-DF2": {"apart": {"CF3C(O)CC(CF3)O*": "O to 1 Rh (×2); C to 2 Rh", "CC(CF3)O*": "C to 3 Rh; C to 1 Rh; O to 1 Rh", "CF3CO*": "O to 1 Rh; C to 2 Rh"}, "along_the_path": {"before": {"eV_against_the_top_on_the_structures_mesh": -0.48, "parting_C3–C4_Å": 1.49, "bonded": "O to 1 Rh (×2); C to 1 Rh (×2); C to 3 Rh"}, "top": {"eV_against_the_top_on_the_structures_mesh": 0.0, "parting_C3–C4_Å": 1.95, "bonded": "O to 1 Rh (×2); C to 1 Rh (×2); C to 3 Rh"}, "after": {"eV_against_the_top_on_the_structures_mesh": -0.92, "parting_C3–C4_Å": 3.03, "bonded": "O to 1 Rh (×2); C to 1 Rh; C to 3 Rh; C to 2 Rh"}}, "at_the_top": {"bonds_to_the_slab_Å": {"O1–Rh(s)": [2.07], "C2–Rh(s)": [2.19], "C3–Rh(s)": [1.99, 2.09, 2.11], "C4–Rh(s)": [2.02], "O5–Rh(s)": [2.11]}, "own_bonds_Å": {"O1–C2": 1.32, "C2–C3": 1.48, "C4–O5": 1.27, "C4–C6": 1.55, "C6–F7": 1.35, "C6–F8": 1.35, "C6–F9": 1.35, "C2–C10": 1.53, "C10–F11": 1.35, "C10–F12": 1.35, "C10–F13": 1.36}, "bader_charge_e": -1.08, "bader_charges_e": {"O1": -0.97, "C2": 0.66, "C3": -0.33, "C4": 0.75, "O5": -1.01, "C6": 1.8, "F7": -0.61, "F8": -0.64, "F9": -0.62, "C10": 1.77, "F11": -0.61, "F12": -0.64, "F13": -0.63}, "work_function_eV": {"clean": 5.42, "with_it": 5.83}, "d_band_centre_of_the_bonded_atoms_when_clean_eV": -1.77, "largest_move_of_a_slab_atom_Å": 0.18, "wavenumbers_cm-1": "354i 39 50 60 66 76 114 133 153 176 188 224 236 273 302 366 381 446 450 478 505 515 550 575 612 632 643 701 762 861 1037 1066 1093 1107 1131 1151 1165 1232 1348", "structure_Å": "O1 0.00 0.00 2.05; C2 0.84 -1.01 2.07; C3 2.14 -0.90 1.38; C4 3.96 -1.15 2.01; O5 4.56 -0.03 2.07; C6 4.23 -2.06 3.24; F7 3.57 -1.60 4.33; F8 3.88 -3.34 3.03; F9 5.55 -2.04 3.51; C10 0.52 -1.99 3.21; F11 0.71 -1.39 4.41; F12 1.27 -3.11 3.18; F13 -0.78 -2.36 3.15; Rh(s) -0.47 0.48 0.10; Rh(s) 0.85 -1.89 0.06; Rh(s) 3.57 -1.88 0.18; Rh(s) 2.23 0.56 0.02; Rh(s) 4.94 0.51 0.07"}}, "notes": ["Whatever has over nine atoms other than H is in a wider cell than the rest. Each energy is taken against its own cell's clean slab."], "run_times": ["a search for a fragment's poses with the learned potential PET-MAD (113 atoms): 1,391 s on 16 vCPUs (Intel Xeon).", "a search for a step's saddles with the learned potential PET-MAD (113 atoms): 1,158 s on 16 vCPUs (AMD EPYC).", "rev-vdW-DF2 search for a saddle and its ends in our DFT code, with the learned potential PET-MAD choosing the steps (113 atoms): 857 s on 16 vCPUs (AMD EPYC).", "rev-vdW-DF2 relaxation of a slab in our DFT code (100 atoms): 59 s on 16 vCPUs (AMD EPYC).", "rev-vdW-DF2 single point on a slab in our DFT code, with a search for lower electronic states, 3 runs (100 to 113 atoms): 37 to 1,766 s each on 16 vCPUs (AMD EPYC, Intel Xeon).", "r²SCAN+rVV10 single point on a slab in our DFT code, with a search for lower electronic states, 2 runs (100 to 113 atoms): 352 to 602 s each on 16 vCPUs (AMD EPYC, Intel Xeon).", "optB88-vdW single point on a slab in our DFT code, with a search for lower electronic states, 2 runs (100 to 113 atoms): 75 to 161 s each on 16 vCPUs (AMD EPYC).", "RPBE single point on a slab in our DFT code, with a search for lower electronic states, 2 runs (100 to 113 atoms): 57 to 99 s each on 16 vCPUs (AMD EPYC).", "searches for saddles and their ends with a learned potential, and not DFT (113 atoms): 23 s on one shared H100.", "rev-vdW-DF2 force constants of an adsorbate by finite differences in our DFT code, 3 runs (113 atoms): 1,036 to 1,209 s each on 16 vCPUs (AMD EPYC, Intel Xeon)."]}